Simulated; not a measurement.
{"formula": "SbBO3", "space_group": "Cc", "property": "relaxed structure and formation energy", "method": {"name": "r²SCAN+rVV10", "program": "dft", "known_error": "On layered crystals in our tests, it missed measured formation enthalpies by 0.08 eV per atom and volumes by 1.9% on average. Its competing phases and elements may have used any of our builds. Put on one zero, their energies agreed within 0.13 meV per atom in nine of ten, but about one magnetic run in fifty ended in another state."}, "notes": ["The values with spin–orbit coupling rest on a further run, with no atom moved. All the others leave it out.", "The hull is built from a list of measured and predicted phases of these elements, in the same method. Most of those were relaxed by a learned potential and then loosely by DFT, which in a few left the potential's cell as it was.", "A label such as O1 counts that element's sites, in the structure's order.", "The formation energy is relative to rhombohedral Sb, α-rhombohedral B and O₂ molecules.", "The gap in r²SCAN+rVV10 is typically 20 to 30% too narrow, by our tests."], "structure": {"cell": {"a": 4.904, "b": 8.783, "c": 6.389, "beta": 96.12}, "sites": [["Sb", "4a", 0, 0.1587, 0], ["B", "4a", 0.0065, 0.473, 0.8324], ["O", "4a", 0.0665, 0.3219, 0.7949], ["O", "4a", 0.1972, 0.4188, 0.2935], ["O", "4a", 0.2555, 0.0073, 0.894]], "relaxed_in": "r²SCAN+rVV10", "before_relaxation": {"source": "a calculated one from the Alexandria database", "space_group": "Cc", "cell": {"a": 5.015, "b": 8.798, "c": 6.911, "beta": 93.73}, "sites": [["Sb", "4a", 0, 0.1613, 0], ["B", "4a", 0.0012, 0.4844, 0.8471], ["O", "4a", 0.0878, 0.3355, 0.826], ["O", "4a", 0.1796, 0.3977, 0.3255], ["O", "4a", 0.2347, 0.0105, 0.8729]]}}, "values": {"formation_energy_eV_per_atom": -1.938, "energy_above_hull_meV_per_atom": 93, "cohesive_energy_eV_per_atom": 5.47, "band_gap_eV": 3.93, "gap_is_direct": false, "least_direct_gap_eV": 4.14, "density_g_per_cm3": 4.38, "volume_Å3_per_atom": 13.68, "magnetic_order": "none", "formation_energy_with_spin_orbit_eV_per_atom": -1.93, "band_gap_with_spin_orbit_eV": 3.83, "least_direct_gap_with_spin_orbit_eV": 4.03, "dimensions_of_bonding": 2, "is_polar": true, "nearest_neighbours_Å": {"B–O": 1.37, "Sb–O": 1.99}, "neighbours": {"Sb": "3 O (2 at 1.99 and 1 at 2.00 Å) [SbO₃ trigonal pyramid]", "B": "3 O (2 at 1.37 and 1 at 1.39 Å)", "O1": "1 B at 1.39 Å and 1 Sb at 1.99 Å (B–O–Sb 122°)", "O2": "1 B at 1.37 Å and 1 Sb at 2.00 Å (B–O–Sb 126°)", "O3": "1 B at 1.37 Å and 1 Sb at 1.99 Å (B–O–Sb 150°)"}, "lowest_mixture_of_other_formulas": [{"formula": "SbB3O6", "space_group": "C2", "share_of_atoms": 0.667, "formation_energy_eV_per_atom": -2.322, "structure_is_by_analogy": true}, {"formula": "Sb2O3", "space_group": "Pccn", "share_of_atoms": 0.333, "formation_energy_eV_per_atom": -1.449, "structure_is_from": "the Materials Project"}], "energy_above_that_mixture_meV_per_atom": 93}, "notes_on_the_results": {"notes": ["DFT reaches this structure both by itself and after a learned potential has taken the relaxation's first steps. No distortion of lower symmetry was looked for, except any that an order of spins or orbitals brings, so the crystal may be unstable against one.", "Through its 3 O, Sb shares corners with 3 B. Through its 3 O, B shares corners with 3 Sb.", "The strongest bonds, judged by their lengths, form layers, and the shortest contact between those is B–O at 2.94 Å.", "Another structure of this formula, one built by analogy with a form of BiBO₃, in space group P2_1/c, lies 59 meV per atom below the crystal. That structure has a formation energy of −1.997 eV per atom and 13.0 Å³ per atom, and is listed with 20 atoms in its primitive cell. On its own mesh of k-points, that structure's gap is 3.7 eV in r²SCAN+rVV10.", "The Sb₂O₃ in the mixture lies 4 meV per atom below its usual form, which is in space group Fd-3m (COD 9007609).", "No moments survive from a start with parallel spins.", "The band gap is indirect, from a point near k = (0.3, 0, 0.25) to a point near k = (0.53, 0, 0). The least direct gap lies at a point near k = (0.46, 0, 0.07). Here k is in the reciprocal axes of the conventional cell."]}, "run_times": {"relaxation_and_ground_state": ["The learned potential PET-MAD, first guess at the structure, which DFT may not use (10 atoms): 12 s on 4 vCPUs (AMD EPYC).", "r²SCAN+rVV10 single point, 3 runs (10 atoms): from 7 s (45 k-points) to 20 s (60 k-points, spin-polarised) on 4 vCPUs (AMD EPYC), summing to 47 s.", "r²SCAN+rVV10 relaxation, 2 runs (10 atoms): 10 s (320 k-points, 2 steps) and 14 s (75 k-points, 10 steps) on 16 vCPUs (AMD EPYC).", "r²SCAN+rVV10 relaxation, 2 runs (10 atoms, 45 k-points): 16 s (7 steps) and 18 s (8 steps) on 4 vCPUs (AMD EPYC).", "r²SCAN+rVV10 single point with band energies (10 atoms, 75 k-points, bands at 148 k-points): 9 s on 16 vCPUs (AMD EPYC).", "r²SCAN+rVV10 single point with band energies, 2 runs (10 atoms, 75 k-points): 10 s (bands at 15 k-points) and 13 s (bands at 30 k-points) on 4 vCPUs (AMD EPYC).", "r²SCAN+rVV10+SOC single point with band energies (10 atoms, 45 k-points, bands at 13 k-points): 9 s on 16 vCPUs (AMD EPYC).", "Together these used 19 vCPU-minutes."]}}